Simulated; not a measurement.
{"formula": "HfNiPt6", "space_group": "P4/mmm", "property": "orbital make-up of the electronic states", "method": {"name": "r²SCAN, with Löwdin's projections of the states", "program": "our DFT code", "known_error": "In our tests on 61 crystals, our DFT code and VASP agreed within 0.05 eV on a centre and 1 point on a share nine times in ten, but another choice of orbitals often changes a share by 10 to 60% of itself, and typically moves a centre by 0.1 eV, or by 0.3 for an early metal's d and 0.7 for a metal's p."}, "notes": ["Our DFT code projects the states on free atoms' orbitals, made orthogonal by Löwdin's method, and our own script averages over energy, so counts and shares are approximate.", "A shell's centre is the mean energy of the middle 80% of its filled states, over all its element's atoms, and its marks are the means around their 10% and 90% points. Its count includes its share of the bonds, so a formally empty shell has one too.", "Energies are from the Fermi level, and states are counted down to −12 eV, or −17 for Hf 5d. A shell may have gaps between its marks, so its centre is a mean and needn't be a level. Weight in a distant band can pull a mark far out, and the centre too.", "Densities of states are of both spins, and are converged to about 5%, except beside narrow peaks and in dips. Those at the Fermi level are averaged over about 0.1 eV, so beside a steep edge they take in its tail.", "The rest of the states lies in shells that aren't named, such as most elements' outer s, or in no orbital, as between the atoms. Most metals' empty p shells aren't projected on, so their neighbours' counts and shares take in part of that weight.", "These states are calculated without spin–orbit coupling, which would split Hf 5d and Pt 5d.", "The remaining notes are on the crystal's structure and ground state.", "A non-collinear magnetic order, of which none was calculated, may be lower.", "r²SCAN can give a metal moments that are too large, or that the real one lacks, and can choose the wrong order."], "values": {"filled_shells": {"Hf 5d": {"electrons_per_atom": 2.9, "centre_eV": -3.87, "lower_mark_eV": -6.5, "upper_mark_eV": -1.1}, "Ni 3d": {"electrons_per_atom": 8.6, "centre_eV": -2.23, "lower_mark_eV": -4.3, "upper_mark_eV": -0.7}, "Pt 5d": {"electrons_per_atom": 9.0, "centre_eV": -3.56, "lower_mark_eV": -6.0, "upper_mark_eV": -1.1}}, "states_at_the_fermi_level_per_eV_per_atom": 0.98, "mean_states_per_eV_per_atom_in_ranges_from_the_fermi_level": {"−1.5 to 0 eV": 1.03, "−0.3 to 0 eV": 0.92, "0 to 0.3 eV": 0.78, "0 to 1.5 eV": 0.36}, "shares_at_the_fermi_level_percent": {"Pt 5d": 67, "Ni 3d": 20, "Hf 5d": 4, "the rest": 9}, "states_at_the_fermi_level_per_eV_per_atom_of_its_element": {"Hf 5d": 0.31, "Ni 3d": 1.55, "Pt 5d": 0.88}}, "structure": {"cell": {"a": 5.575, "c": 3.93}, "sites": [["Hf", "1a", 0, 0, 0], ["Ni", "1c", 0.5, 0.5, 0], ["Pt", "2f", 0, 0.5, 0], ["Pt", "4k", 0.2535, 0.2535, 0.5]], "relaxed_in": "r²SCAN", "starting_structure": "a calculated one from the Alexandria database"}, "ground_state": {"method": "r²SCAN", "program": "our DFT code", "energy_above_hull_meV_per_atom": 16, "magnetic_order": "antiferromagnetic"}, "notes_on_the_results": {"notes": ["Within 1.5 eV of the Fermi level the density of states, per eV and atom and averaged over about 0.1 eV, is highest (1.47) at −0.95 eV. Within 1.5 eV of the Fermi level it is lowest (0.096) at +1.15 eV."]}, "run_times": {"this_property": ["Our DFT code, r²SCAN single point with density of states (16 atoms, 225 k-points, 1,377-point k-mesh for the density of states, spin-polarised): 67 s on 16 vCPUs (Intel Xeon)."]}}